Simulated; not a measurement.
{"formula": "HfTiIr2", "space_group": "Cmcm", "property": "relaxed structure and formation energy", "method": {"name": "r²SCAN", "program": "dft", "known_error": "On alloys and other crystals with few anions or none in our tests, it missed measured formation enthalpies by 0.05 eV per atom and volumes by 1.5% on average. Its competing phases and elements may have used any of our builds. Put on one zero, their energies agreed within 0.13 meV per atom in nine of ten, but about one magnetic run in fifty ended in another state."}, "notes": ["A learned potential took the relaxation's first steps, and DFT finished it. No distortion of lower symmetry was looked for, except any that an order of spins or orbitals brings, so the crystal may be unstable against one.", "The values with spin–orbit coupling rest on a further run, with no atom moved. All the others leave it out.", "The hull is built from a list of measured and predicted phases of these elements, in the same method. Most of those were relaxed by a learned potential and then loosely by DFT, which in a few left the potential's cell as it was.", "In our tests the cohesive energies of 22 transition metals missed by 0.4 eV per atom on average, and a compound carries its elements' errors in proportion.", "The states at the Fermi level are averaged over about 0.1 eV.", "The formation energy is relative to hcp Hf, ω-Ti (lower in r²SCAN than its usual form) and fcc Ir.", "Our list of phases has no other structure of this formula, so none was compared."], "structure": {"cell": {"a": 5.94, "b": 9.691, "c": 4.523}, "sites": [["Hf", "4c", 0, 0.1434, 0.25], ["Ti", "4c", 0, 0.6293, 0.25], ["Ir", "8g", 0.2445, 0.3997, 0.25]], "relaxed_in": "r²SCAN", "before_relaxation": {"source": "a calculated one from the Alexandria database", "space_group": "Cmcm", "cell": {"a": 5.963, "b": 9.706, "c": 4.555}, "sites": [["Hf", "4c", 0, 0.1418, 0.25], ["Ti", "4c", 0, 0.6298, 0.25], ["Ir", "8g", 0.2446, 0.3977, 0.25]]}}, "values": {"formation_energy_eV_per_atom": -0.933, "energy_above_hull_meV_per_atom": 87, "cohesive_energy_eV_per_atom": 7.26, "band_gap_eV": 0.0, "states_at_fermi_level_per_eV_per_atom": 0.6, "unenhanced_sommerfeld_coefficient_mJ_per_K2_per_mol_of_atoms": 1.41, "density_g_per_cm3": 15.58, "volume_Å3_per_atom": 16.27, "magnetic_order": "none", "formation_energy_with_spin_orbit_eV_per_atom": -0.931, "band_gap_with_spin_orbit_eV": 0.0, "states_at_fermi_level_with_spin_orbit_per_eV_per_atom": 0.59, "dimensions_of_bonding": 3, "is_polar": false, "nearest_neighbours_Å": {"Ti–Ir": 2.66, "Hf–Ir": 2.76}, "neighbours": {"Hf": "8 Ir (4 at 2.76, 2 at 2.81 and 2 at 2.88 Å) and 4 Ti (2 at 2.97 and 2 at 3.16 Å)", "Ti": "8 Ir (2 at 2.66, 4 at 2.70 and 2 at 3.03 Å), 4 Hf (2 at 2.97 and 2 at 3.16 Å) and 2 Ti at 3.38 Å", "Ir": "4 Ti (1 at 2.66, 2 at 2.70 and 1 at 3.03 Å), 4 Hf (2 at 2.76, 1 at 2.81 and 1 at 2.88 Å) and 4 Ir (1 at 2.91, 2 at 2.98 and 1 at 3.04 Å) [anticuboctahedron]"}, "shortest_distances_of_other_pairs_Å": {"Hf–Hf": 3.58}, "lowest_mixture_of_other_formulas": [{"formula": "Hf2TiIr3", "space_group": "Immm", "share_of_atoms": 0.75, "formation_energy_eV_per_atom": -1.041, "structure_is_by_analogy": true}, {"formula": "TiIr", "space_group": "Cmmm", "share_of_atoms": 0.25, "formation_energy_eV_per_atom": -0.957, "structure_is_from": "OQMD"}], "energy_above_that_mixture_meV_per_atom": 87}, "notes_on_the_results": {"notes": ["No lower state came from starting with parallel or opposed spins."]}, "run_times": {"relaxation_and_ground_state": ["The learned potential PET-MAD, first guess at the structure, which DFT may not use (8 atoms): 8 s on 4 vCPUs (AMD EPYC).", "r²SCAN single point, 9 runs (8 atoms): from 6 s (72 k-points, spin-polarised) to 15 s (252 k-points, spin-polarised, light settings) on 4 vCPUs (AMD EPYC), summing to 92 s.", "r²SCAN single point, 4 runs (16 atoms, spin-polarised, light settings): from 22 s (126 k-points) to 25 s (120 k-points) on 16 vCPUs (Intel Xeon), summing to 92 s.", "r²SCAN relaxation (8 atoms, 288 k-points, 7 steps): 14 s on 16 vCPUs (Intel Xeon).", "r²SCAN single point with band energies (8 atoms, 320 k-points, bands at 283 k-points): 17 s on 16 vCPUs (Intel Xeon).", "r²SCAN single point with density of states (8 atoms, 175 k-points, 1,400-point k-mesh for the density of states): 9 s on 16 vCPUs (Intel Xeon).", "r²SCAN+SOC single point with density of states (8 atoms, 175 k-points, 1,400-point k-mesh for the density of states): 43 s on 16 vCPUs (Intel Xeon).", "Together these used 53 vCPU-minutes."]}}